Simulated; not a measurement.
{"formula": "Ag4HgGe2S7", "space_group": "Cc", "property": "point defect", "of": {"defect": "Tb on Hg's site"}, "method": {"name": "HSE06 supercell at one k-point, with the atoms held where r²SCAN left them after a search in PBEsol, and corrected for its size, with the 4f electrons of Tb held in the core, as many as Tb³⁺ has", "program": "VASP 6.6.1, with our DFT code for the band gap and the permittivities, and pydefect 0.10.1 for the correction", "known_error": "This sort of defect wasn't checked systematically, but donors' levels deeper than 0.1 eV were 0.3 eV from measured ones on average, and anion vacancies' 0.5 eV; any level at which the 4f shell of Tb gains or loses an electron is missing, and so is any charge that needs one."}, "notes": ["Charges from +1 to −1 were calculated, in a supercell of 84 atoms whose images lie 10.6 Å apart. There, at one mean-value k-point, away from Γ, VASP relaxed ten defect structures with PBEsol, and then, with r²SCAN, the best at each charge that the defect held. A relaxation stops, often at its first step in the second functional, once it is predicted to gain under 4 meV more in the first or 8 meV in the second, and that gain is counted. One that runs out of steps may have up to 50 meV left. The size correction (after Kumagai and Oba) uses a static permittivity of 11.6 to 14.5 by axis.", "VASP then ran HSE06 on three of the defect's structures and on the perfect cell, with the atoms held. Those are the states that were stable in r²SCAN or might become so, and the hybrid hasn't tested any other charge. The valence-band top is the perfect cell's highest level, moved by r²SCAN's step from its k-point to the true top, and the gap of 1.6 eV is HSE06's by our DFT code. These values leave out spin–orbit coupling, which hardly changes the ground state's gap.", "The 4f electrons of Tb are held in the core, so any band edge, level or trapping that they would bring is left out.", "Only the nearest neighbours are listed, so longer bonds may be left out.", "A shallow level's depth isn't the hybrid's own, since the model takes its mass and permittivity from the study in r²SCAN.", "The remaining notes are on the crystal's structure and ground state.", "r²SCAN puts Cu's and Ag's filled d levels too high, so such a compound's gap is typically 0.6 to 1.1 eV too narrow, and can close."], "caution": "Some of these results are doubtful; see the notes after them.", "values": {"host_band_gap_eV": 1.62, "stable_charges": [1, 0], "transition_levels": [{"charges": "+1/0", "above_valence_band_eV": 1.61, "below_conduction_band_eV": 0.01, "kind": "shallow donor"}]}, "structure": {"cell": {"a": 17.621, "b": 6.818, "c": 10.585, "beta": 92.79}, "sites": [["Ag", "4a", 0, 0.1067, 0], ["Ag", "4a", 0.0644, 0.2815, 0.3645], ["Ag", "4a", 0.2144, 0.3136, 0.0716], ["Ag", "4a", 0.2775, 0.1711, 0.4555], ["Hg", "4a", 0.4293, 0.1648, 0.186], ["Ge", "4a", 0.1385, 0.179, 0.7119], ["Ge", "4a", 0.3487, 0.3291, 0.7844], ["S", "4a", 0.0495, 0.3299, 0.8215], ["S", "4a", 0.1074, 0.1254, 0.1683], ["S", "4a", 0.1638, 0.3384, 0.5404], ["S", "4a", 0.2439, 0.1703, 0.8556], ["S", "4a", 0.3147, 0.3594, 0.2522], ["S", "4a", 0.3902, 0.1855, 0.6122], ["S", "4a", 0.4342, 0.2882, 0.9418]], "relaxed_in": "r²SCAN", "starting_structure": "a calculated one from the Materials Project"}, "ground_state": {"method": "r²SCAN", "program": "our DFT code", "energy_above_hull_meV_per_atom": 3, "magnetic_order": "none"}, "notes_on_the_results": {"notes": ["As the Fermi level rises through the gap, the defect's charge goes from +1 to 0. (+1/0) is shallow: no deeper state of its electron was found, and a hydrogen-like model with a calculated band mass of 0.18 free-electron masses binds it by roughly 0.014 eV. No negative state was found to be stable in the gap (though the crossing (+1/−1) lies only 0.12 eV inside the conduction band).", "Counting from the valence-band top, the study from r²SCAN's energies, in the same gap, has (+1/0) shallow, about 0.014 eV from the conduction-band bottom by a hydrogen-like model.", "At a charge of +1, it has 4 S at 2.65 Å, where Hg had 4 S at 2.50 to 2.72 Å.", "In HSE06 some of the charge is in a band at a charge of 0, so that state is left out.", "These further numbers aren't settled. A state at a charge of 0 isn't counted, since some of the charge is in a band. If it is counted, then by HSE06's own states, at +1, 0 and −1, (+1/0) lies 0.50 eV inside the conduction band. The energy of so spread an electron depends on the cell. At its one k-point, the perfect crystal's lowest empty level lies 0.60 eV above the conduction-band bottom, and the electron gains up to 0.07 eV by exchange with itself."]}, "run_times": {"this_property": ["Our DFT code, HSE06 single point with band energies (28 atoms, 30 k-points, bands at 3 k-points): 9.1 min on 32 vCPUs (AMD EPYC).", "Our DFT code, r²SCAN single point with band energies (28 atoms, 30 k-points, bands at 4 k-points): 18 s on 16 vCPUs (AMD EPYC).", "Our DFT code, r²SCAN DFPT Γ-point phonons, permittivity and Born charges with their ground state (28 atoms, 45 k-points, 144-point k-mesh for the density and further k-points of its own for the field's response): 14 min on 16 vCPUs (AMD EPYC).", "Our DFT code, r²SCAN DFPT Γ-point phonons with their ground state (28 atoms, 162 k-points): 23 min on 16 vCPUs (AMD EPYC).", "pydefect, finite-size charge corrections, 14 runs: 2 to 5 s each on 4 vCPUs, summing to 38 s.", "Its runs, timed or not, include those on the perfect crystal, and the semilocal search for the defect's structures."]}}